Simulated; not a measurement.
{"formula": "Y3Si2S8At", "space_group": "C2/c", "property": "relaxed structure and formation energy", "method": {"name": "r²SCAN", "program": "our DFT code", "known_error": "On compounds other than oxides and halides in our tests, it missed measured formation enthalpies by 0.06 eV per atom and volumes by 1.6% on average."}, "notes": ["A learned potential took the relaxation's first steps, and DFT finished it. No distortion of lower symmetry was looked for, except any that an order of spins or orbitals brings, so the crystal may be unstable against one.", "The values with spin–orbit coupling rest on a further run, with no atom moved. All the others leave it out. In our tests on six compounds, our DFT code and VASP differed by 0.01 eV per atom on average in the coupling's effect on the formation energy.", "The hull is built from a list of measured and predicted phases of these elements, in the same method. Most of those were relaxed by a learned potential and then loosely by DFT, which in a few left the potential's cell as it was.", "A label such as Y1 counts that element's sites, in the structure's order.", "Our list of phases has no other structure of this formula, so none was compared.", "Nearly all the compounds of At from which the hull is built are copies of like elements' compounds, so a missing competing phase is likelier than usual.", "Spin–orbit coupling, left out unless a result names it, is strong in At. In our r²SCAN tests it raised four astatides' formation energies by 0.2 eV per At atom, lowered KAtF₄'s by as much, and narrowed the astatides' gaps by up to 0.9 eV.", "Astatine has no stable isotope, so this crystal is radioactive.", "The gap in r²SCAN is typically 20 to 30% too narrow, by our tests.", "With spin–orbit coupling a gap in r²SCAN is usually too narrow, so it needn't be nearer the real one than the gap without."], "values": {"formation_energy_eV_per_atom": -1.586, "energy_above_hull_meV_per_atom": 26, "band_gap_eV": 2.59, "gap_is_direct": true, "least_direct_gap_eV": 2.59, "density_g_per_cm3": 4.1, "volume_Å3_per_atom": 22.81, "magnetic_order": "none", "formation_energy_with_spin_orbit_eV_per_atom": -1.573, "band_gap_with_spin_orbit_eV": 2.21, "least_direct_gap_with_spin_orbit_eV": 2.21, "dimensions_of_bonding": 3, "is_polar": false, "nearest_neighbours_Å": {"Si–S": 2.11, "Y–S": 2.85, "Y–At": 3.17}, "neighbours": {"Y1": "8 S (6 at 2.85 to 3.02 and 2 at 3.47 Å) and 1 At at 3.17 Å", "Y2": "8 S at 2.86 to 3.06 Å and 1 At at 3.52 Å", "Si": "4 S (3 at 2.11 and 1 at 2.12 Å) [SiS₄ tetrahedron, angles 104 to 116°]", "S1": "1 Si at 2.11 Å and 3 Y (1 at 2.92, 1 at 3.02 and 1 at 3.47 Å)", "S2, S3 and S4": "1 Si at 2.11 to 2.12 Å and 3 Y at 2.85 to 3.06 Å", "At": "3 Y (1 at 3.17 and 2 at 3.52 Å)"}, "shortest_distances_of_other_pairs_Å": {"Y–Si": 3.57}, "lowest_mixture_of_other_formulas": [{"formula": "Y4Si3S12", "space_group": "P2_1/c", "share_of_atoms": 0.679, "formation_energy_eV_per_atom": -1.633, "structure_is_by_analogy": true}, {"formula": "YSAt", "space_group": "Pmmn", "share_of_atoms": 0.214, "formation_energy_eV_per_atom": -1.968, "structure_is_by_analogy": true}, {"formula": "SiS2", "space_group": "Ibam", "share_of_atoms": 0.107, "formation_energy_eV_per_atom": -0.759, "structure_is_from": "the Materials Project"}], "energy_above_that_mixture_meV_per_atom": 26}, "structure": {"cell": {"a": 15.84, "b": 7.695, "c": 10.631, "beta": 99.65}, "sites": [["Y", "4e", 0, 0.1118, 0.25], ["Y", "8f", 0.2032, 0.3726, 0.6795], ["Si", "8f", 0.1579, 0.0395, 0.0237], ["S", "8f", 0.0692, 0.1632, 0.5298], ["S", "8f", 0.1428, 0.2507, 0.1444], ["S", "8f", 0.1475, 0.0987, 0.8279], ["S", "8f", 0.2185, 0.4346, 0.4127], ["At", "4e", 0, 0.5237, 0.25]], "relaxed_in": "r²SCAN", "before_relaxation": {"source": "a guess, made by putting other elements into another crystal's structure, with its cell estimated from like compounds, by learned potentials and a fit to DFT's volumes", "space_group": "C2/c", "cell": {"a": 15.765, "b": 7.702, "c": 10.69, "beta": 98.4}, "sites": [["Y", "4e", 0, 0.0957, 0.25], ["Y", "8f", 0.2057, 0.3691, 0.6815], ["Si", "8f", 0.1587, 0.038, 0.0277], ["S", "8f", 0.0687, 0.1612, 0.5399], ["S", "8f", 0.1433, 0.2496, 0.1474], ["S", "8f", 0.1483, 0.0997, 0.8332], ["S", "8f", 0.2168, 0.4344, 0.414], ["At", "4e", 0, 0.5142, 0.25]]}}, "notes_on_the_results": {"notes": ["Through its 8 S, Y1 shares edges with 6 Y and 4 Si, and corners with 4 Y. Through its 8 S, Y2 shares faces with 2 Y, edges with 3 Y and 3 Si, and corners with 4 Y and 2 Si. Through its 4 S, Si shares edges with 5 Y, and corners with 2 Y. That count leaves out At.", "The formation energy is relative to hcp Y (ferromagnetic in r²SCAN, unlike the real metal; the moments lower that metal by about 40 meV per Y atom), diamond Si, orthorhombic S₈ and solid At₂ (a calculated form, as the solid has never been made).", "The relaxed crystal is itself among the listed phases, one built by analogy with a form of Sm₃Si₂S₈I.", "No moments survive from a start with parallel spins.", "The band gap is direct, at Γ."]}, "run_times": {"relaxation_and_ground_state": ["The learned potential PET-MAD, first guess at the structure, which DFT may not use (28 atoms): 14 s on 4 vCPUs (Intel Xeon).", "Our DFT code, r²SCAN single point, 2 runs (28 atoms): 11 s (72 k-points) and 28 s (18 k-points, spin-polarised) on 16 vCPUs.", "Our DFT code, r²SCAN single point (28 atoms, 15 k-points): 27 s on 4 vCPUs (Intel Xeon).", "Our DFT code, r²SCAN relaxation (28 atoms, 18 k-points, 10 steps): 88 s on 16 vCPUs (Intel Xeon).", "Our DFT code, r²SCAN single point with band energies, 2 runs (28 atoms, 18 k-points): 16 s (bands at 5 k-points) and 38 s (bands at 51 k-points) on 16 vCPUs (Intel Xeon).", "Our DFT code, r²SCAN+SOC single point with band energies, 2 runs (28 atoms, 15 k-points): 3.7 min (bands at 12 k-points) and 54 min (with a search for the band edges over many further k-points) on 16 vCPUs (Intel Xeon).", "Together these used 16 vCPU-hours."]}}